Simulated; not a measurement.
{"material": "amorphous SiO₂/largely crystalline HfO₂ with an oxide layer of 75% Be and 25% Ti", "family": "dipole layers between amorphous silica and largely crystalline hafnia", "design": {"dopant": "Ti", "codopant": "Be", "share": 75}, "added_cations_1e14_per_cm2": {"Be": 5.44, "Ti": 1.81}, "method": "Learned potentials made this structure. NEP89 quenched the two films, and PET-MAD relaxed them, and then, with every mass set to 25 u, melted the middle of the stack at 5000 K, held it at 3200 K for 4.5 ps, cooled it to 1400 K in 9 ps and then to 100 K, and relaxed it. r²SCAN at 500 eV (PAW, Γ point, dipole correction) then relaxed it for up to 12 steps, towards 0.12 eV/Å. Atoms tagged 0 stayed where the potentials put them, and those tagged 2 moved as one body. The undoped stacks' and crystalline oxides' values were calculated beforehand in the DFT code, with the same PAW files. A threshold shift is the vacuum step of a blank, which is the same stack with a layer of HfO₂, less this stack's.", "check_against_measurements": "This method missed its check: for six elements, differences between mean shifts were 0.32 V off, where 0.25 was allowed and predicting no change gives 0.44. That supports a large change's direction, and not its size. The other quantities are unchecked. No measured shift was compared for Be. Measured with Ti alone, in other stacks: about +0.25 V for 1 nm of its oxide (Maeng et al., Applied Physics Letters 96, 082905, 2010).", "limits": "There is no silicon channel, gate metal or fixed charge, and the layer was put at the interface by hand. The potentials have no explicit long-range electrostatics. PET-MAD's energies favour large dipoles more than r²SCAN's do, so it probably exaggerates differences between layers. The slab's free faces can set its gap. The melt's height is fixed by an assumed volume for each oxide, which the added thickness mostly repeats.", "note": "This is one small glass. Its step scatters from glass to glass by 0.6 to 1.2 V, depending on the layer, so only the mean of many is a prediction. A state's shares are as the DFT code divides it among the atoms, and another division would give other shares.", "zero_of_the_shifts": "The blank only adds HfO₂ to HfO₂, which should shift nothing, yet its vacuum step lies 0.26 ± 0.05 V from that of the stack with no layer, for an unknown cause. So the zero of these shifts is unsure by about that much, and those from the blank were mostly more negative than the measured ones.", "threshold_shift_of_all_cells_V": {"mean": 0.125, "standard_error": 0.074, "cells": 128, "mean_from_the_stack_with_no_layer": 0.389}, "r2SCAN": {"vacuum_step_hafnia_less_silica_eV": -1.648, "slab_gap_eV": 3.462, "highest_filled_state_shares": {"Si": 0.02, "O": 0.94, "Hf": 0.01, "Be": 0.02, "Ti": 0.01}, "lowest_empty_state_shares": {"Si": 0.0, "O": 0.22, "Hf": 0.06, "Be": 0.0, "Ti": 0.72}, "threshold_shift_V": 0.047, "largest_force_left_eV_per_angstrom": 0.088, "dopants": {"Be": {"effective_coordination_number": 3.19, "oxygen_bond_angstrom": 1.573, "share_of_its_oxygens_on_Si": 0.47, "share_of_its_oxygens_on_Hf": 0.65}, "Ti": {"effective_coordination_number": 4.03, "oxygen_bond_angstrom": 1.858, "share_of_its_oxygens_on_Si": 0.33, "share_of_its_oxygens_on_Hf": 0.67}}, "Si_O_Si_bridges": 39, "oxygens_on_one_Si": 18, "O_O_bonds": 0}, "structure_from_the_learned_potentials": {"cell_angstrom": [10.5, 10.5, 28.0], "elements": "Si Si Si Si O Si O O O O O O O O Si O Si O O O O Si Si O Si O Si Si O Si O Si O O Si O O Si Si O Si O O O Si O Si O O O O O O O O Si O O O Si O O O O O O Si O O O Si O O O O Hf Hf Hf O O Hf O Hf O Hf O O Hf O O Hf Hf O O Hf Hf O O Hf Hf O O O O Hf O O Hf O Hf O O Hf O O O O O O O Hf O O O O Hf Hf O O O O O Hf Hf O O O O O O O O Hf Hf O O Be Be Be O Be O Be Ti O O O O Be O Ti O", "tags": "101101010100101010011001100100000010100100011100110111110010110101011110122222222111122111122121111111221112212121212212111211212211122212122222111111111111111111", "positions_angstrom": [[4.437, 7.859, 14.628], [0.029, 0.477, 6.317], [5.259, 3.296, 12.49], [1.419, 1.516, 10.142], [0.359, 4.674, 5.678], [8.79, 2.126, 10.751], [9.82, 3.483, 7.7], [7.452, 1.402, 10.204], [0.684, 6.24, 7.888], [5.536, 10.254, 9.851], [0.181, 1.954, 5.666], [3.672, 9.9, 7.969], [10.185, 7.238, 10.344], [10.15, 7.222, 5.689], [4.516, 4.06, 9.604], [7.643, 7.976, 5.767], [10.31, 6.077, 9.251], [6.54, 6.491, 7.565], [8.519, 3.264, 5.397], [1.947, 0.392, 11.183], [4.267, 8.192, 19.085], [5.299, 6.483, 8.577], [2.772, 0.63, 7.368], [5.9, 1.924, 13.012], [7.052, 10.349, 10.4], [7.267, 3.893, 7.619], [9.726, 9.904, 8.838], [1.823, 4.456, 10.842], [4.418, 3.445, 8.068], [9.18, 8.419, 6.194], [9.658, 9.838, 5.518], [4.358, 3.107, 6.498], [4.987, 6.878, 5.486], [2.139, 1.494, 8.596], [9.109, 2.425, 13.911], [1.559, 10.446, 6.526], [3.16, 3.452, 17.941], [0.732, 6.16, 6.258], [6.57, 6.749, 5.977], [5.221, 7.935, 9.207], [3.713, 6.039, 6.149], [9.44, 8.628, 7.813], [3.912, 6.239, 7.753], [4.932, 3.121, 10.854], [4.346, 9.267, 9.32], [3.108, 4.788, 9.945], [8.556, 4.02, 8.574], [9.779, 0.637, 7.762], [3.913, 3.535, 13.336], [0.306, 6.804, 13.922], [2.232, 6.563, 5.756], [10.233, 1.518, 10.277], [5.573, 5.293, 9.61], [1.277, 8.41, 12.149], [8.548, 3.54, 10.099], [1.69, 9.314, 10.865], [7.074, 5.351, 5.326], [8.817, 5.601, 8.897], [8.434, 2.072, 12.376], [9.993, 3.36, 6.089], [1.792, 4.933, 12.361], [1.85, 2.818, 11.0], [3.708, 4.437, 5.801], [0.606, 9.569, 9.626], [3.584, 1.677, 6.409], [7.58, 7.56, 12.36], [7.146, 3.866, 5.995], [0.517, 4.829, 10.02], [3.126, 8.834, 10.292], [8.389, 9.681, 9.773], [5.466, 7.096, 19.035], [5.812, 2.971, 5.764], [8.25, 2.889, 17.788], [0.708, 6.695, 22.621], [7.712, 6.695, 22.614], [4.211, 0.076, 21.143], [5.96, 2.741, 22.244], [7.711, 0.078, 21.145], [5.961, 4.211, 20.851], [9.463, 6.74, 20.658], [9.46, 2.74, 22.25], [9.568, 8.188, 16.859], [5.917, 9.93, 18.394], [0.651, 8.078, 18.89], [9.643, 7.337, 12.256], [5.962, 6.739, 20.658], [9.462, 4.212, 20.86], [2.009, 3.317, 13.633], [0.816, 9.601, 15.196], [9.156, 0.978, 14.505], [9.112, 9.65, 15.183], [7.711, 5.326, 21.141], [7.707, 3.888, 22.671], [7.92, 5.601, 18.7], [0.711, 5.328, 21.146], [7.586, 4.504, 16.897], [0.65, 2.658, 18.184], [7.69, 0.194, 19.037], [9.815, 5.137, 14.593], [2.459, 7.21, 18.638], [10.405, 3.258, 13.43], [4.558, 7.322, 16.131], [2.458, 1.492, 20.661], [2.46, 9.464, 20.86], [9.34, 1.49, 18.48], [0.813, 0.281, 19.025], [4.507, 5.708, 18.925], [0.709, 0.078, 21.146], [5.963, 1.488, 20.661], [2.517, 1.581, 18.532], [2.457, 6.743, 20.663], [5.924, 10.485, 16.615], [4.211, 5.327, 21.142], [0.777, 5.561, 18.974], [4.212, 6.693, 22.616], [7.067, 10.18, 12.026], [9.46, 9.463, 20.855], [4.212, 3.886, 22.669], [9.258, 9.047, 13.269], [5.962, 9.461, 20.854], [0.688, 9.486, 17.396], [4.174, 0.416, 19.008], [8.882, 5.533, 12.838], [0.71, 1.446, 22.621], [8.472, 3.47, 14.972], [9.585, 6.733, 18.325], [2.461, 2.74, 22.246], [7.153, 9.408, 14.572], [7.709, 9.137, 22.671], [0.708, 9.138, 22.672], [2.514, 5.97, 17.052], [2.297, 0.574, 16.807], [1.275, 4.367, 17.314], [2.46, 7.991, 22.248], [4.211, 9.135, 22.67], [0.711, 3.888, 22.674], [6.628, 7.947, 18.344], [7.711, 1.446, 22.62], [2.806, 7.536, 14.437], [4.21, 1.444, 22.615], [2.461, 4.213, 20.857], [9.46, 1.492, 20.664], [5.961, 7.989, 22.244], [9.46, 7.99, 22.244], [5.71, 4.311, 17.059], [6.247, 4.577, 12.729], [4.432, 4.439, 17.828], [7.04, 1.16, 12.545], [7.583, 9.018, 13.042], [5.433, 7.113, 13.642], [2.977, 7.195, 16.13], [2.382, 8.437, 17.011], [5.849, 9.942, 15.221], [2.475, 10.394, 15.105], [4.382, 9.544, 14.634], [2.239, 1.332, 14.147], [7.814, 5.876, 15.148], [9.88, 5.319, 16.784], [1.583, 7.593, 13.517], [1.294, 4.22, 15.291], [6.989, 6.077, 13.415], [9.608, 0.264, 16.962]]}, "structure_after_r2SCAN": {"cell_angstrom": [10.5, 10.5, 28.0], "elements": "Si Si Si Si O Si O O O O O O O O Si O Si O O O O Si Si O Si O Si Si O Si O Si O O Si O O Si Si O Si O O O Si O Si O O O O O O O O Si O O O Si O O O O O O Si O O O Si O O O O Hf Hf Hf O O Hf O Hf O Hf O O Hf O O Hf Hf O O Hf Hf O O Hf Hf O O O O Hf O O Hf O Hf O O Hf O O O O O O O Hf O O O O Hf Hf O O O O O Hf Hf O O O O O O O O Hf Hf O O Be Be Be O Be O Be Ti O O O O Be O Ti O", "tags": "101101010100101010011001100100000010100100011100110111110010110101011110122222222111122111122121111111221112212121212212111211212211122212122222111111111111111111", "positions_angstrom": [[4.59, 7.89, 14.325], [0.029, 0.477, 6.317], [5.348, 3.34, 12.413], [1.446, 1.561, 10.135], [0.359, 4.674, 5.678], [8.81, 2.147, 10.686], [9.82, 3.483, 7.7], [7.53, 1.405, 10.04], [0.684, 6.24, 7.888], [5.579, 10.282, 9.774], [0.181, 1.954, 5.666], [3.672, 9.9, 7.969], [10.302, 7.255, 10.252], [10.15, 7.222, 5.689], [4.543, 4.061, 9.586], [7.643, 7.976, 5.767], [10.317, 6.05, 9.222], [6.54, 6.491, 7.565], [8.519, 3.264, 5.397], [1.982, 0.432, 11.158], [4.473, 8.395, 18.781], [5.299, 6.483, 8.577], [2.772, 0.63, 7.368], [5.911, 1.963, 13.01], [7.082, 10.386, 10.342], [7.267, 3.893, 7.619], [9.726, 9.904, 8.838], [1.83, 4.499, 10.782], [4.418, 3.445, 8.068], [9.18, 8.419, 6.194], [9.658, 9.838, 5.518], [4.358, 3.107, 6.498], [4.987, 6.878, 5.486], [2.139, 1.494, 8.596], [9.143, 2.485, 13.781], [1.559, 10.446, 6.526], [3.328, 3.626, 17.67], [0.732, 6.16, 6.258], [6.57, 6.749, 5.977], [5.238, 7.939, 9.201], [3.713, 6.039, 6.149], [9.44, 8.628, 7.813], [3.912, 6.239, 7.753], [4.985, 3.09, 10.798], [4.385, 9.282, 9.296], [3.139, 4.8, 9.927], [8.556, 4.02, 8.574], [9.779, 0.637, 7.762], [4.002, 3.719, 13.207], [0.352, 6.956, 13.866], [2.232, 6.563, 5.756], [10.275, 1.579, 10.259], [5.589, 5.3, 9.61], [1.325, 8.458, 12.069], [8.538, 3.578, 10.103], [1.734, 9.368, 10.804], [7.074, 5.351, 5.326], [8.817, 5.601, 8.897], [8.415, 2.111, 12.287], [9.993, 3.36, 6.089], [1.759, 5.032, 12.283], [1.9, 2.859, 11.014], [3.708, 4.437, 5.801], [0.633, 9.613, 9.592], [3.584, 1.677, 6.409], [7.713, 7.629, 12.192], [7.146, 3.866, 5.995], [0.515, 4.775, 9.947], [3.177, 8.875, 10.286], [8.43, 9.654, 9.806], [5.673, 7.293, 18.723], [5.812, 2.971, 5.764], [8.449, 3.055, 17.534], [0.908, 6.916, 22.316], [7.911, 6.916, 22.309], [4.411, 0.297, 20.838], [6.16, 2.962, 21.939], [7.91, 0.299, 20.84], [6.16, 4.432, 20.546], [9.663, 6.961, 20.353], [9.66, 2.961, 21.945], [9.741, 8.326, 16.598], [6.09, 10.124, 18.109], [0.861, 8.243, 18.595], [9.751, 7.437, 12.134], [6.162, 6.96, 20.353], [9.661, 4.433, 20.555], [2.116, 3.344, 13.436], [0.995, 9.713, 14.912], [9.059, 1.054, 14.403], [9.238, 9.693, 14.978], [7.911, 5.547, 20.836], [7.906, 4.109, 22.366], [8.082, 5.787, 18.443], [0.911, 5.549, 20.841], [7.731, 4.646, 16.645], [0.836, 2.809, 17.901], [7.874, 0.39, 18.734], [9.982, 5.188, 14.362], [2.671, 7.381, 18.332], [10.489, 3.21, 13.288], [4.75, 7.402, 15.839], [2.657, 1.713, 20.356], [2.659, 9.685, 20.555], [9.535, 1.646, 18.188], [1.03, 0.451, 18.734], [4.701, 5.913, 18.618], [0.908, 0.299, 20.842], [6.162, 1.71, 20.356], [2.71, 1.748, 18.228], [2.657, 6.964, 20.358], [6.008, 10.646, 16.323], [4.41, 5.548, 20.837], [0.96, 5.735, 18.694], [4.412, 6.914, 22.311], [7.065, 10.252, 11.965], [9.659, 9.684, 20.55], [4.411, 4.107, 22.364], [9.354, 9.21, 13.039], [6.161, 9.682, 20.549], [0.892, 9.646, 17.122], [4.366, 0.616, 18.717], [9.043, 5.583, 12.629], [0.91, 1.667, 22.316], [8.555, 3.597, 14.794], [9.766, 6.891, 18.051], [2.66, 2.961, 21.942], [7.276, 9.357, 14.433], [7.909, 9.358, 22.366], [0.907, 9.359, 22.367], [2.705, 6.098, 16.779], [2.483, 0.693, 16.526], [1.435, 4.52, 17.062], [2.659, 8.212, 21.943], [4.411, 9.356, 22.365], [0.91, 4.11, 22.369], [6.83, 8.149, 18.03], [7.91, 1.667, 22.315], [2.948, 7.575, 14.207], [4.41, 1.665, 22.31], [2.66, 4.434, 20.552], [9.66, 1.712, 20.359], [6.161, 8.21, 21.939], [9.659, 8.211, 21.939], [5.862, 4.435, 16.79], [6.424, 4.556, 12.563], [4.575, 4.624, 17.519], [7.059, 1.186, 12.573], [7.696, 9.072, 12.891], [5.524, 7.11, 13.313], [3.168, 7.296, 15.851], [2.596, 8.582, 16.7], [5.969, 9.968, 14.99], [2.675, 10.45, 14.849], [4.544, 9.576, 14.327], [2.459, 1.375, 13.879], [7.933, 6.0, 14.906], [10.034, 5.457, 16.532], [1.642, 7.692, 13.427], [1.412, 4.294, 15.061], [7.124, 6.11, 13.202], [9.817, 0.385, 16.703]]}, "run_times": ["melt and quench of 2 cells with the learned potential PET-MAD, 64 runs (162 atoms): 3,351 to 7,059 s each on 4 vCPUs (AMD EPYC).", "r²SCAN relaxation, 128 runs (162 atoms): 124 to 1,234 s each on 16 vCPUs (AMD EPYC, Intel Xeon).", "HSE06 single point, 4 runs (162 atoms): 381 to 1,154 s each on 16 vCPUs (AMD EPYC, Intel Xeon)."]}